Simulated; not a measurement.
{"formula": "MgIr2Ge", "space_group": "P4/mmm", "property": "relaxed structure and formation energy", "method": {"name": "r²SCAN", "program": "our DFT code", "known_error": "On alloys and other crystals with few anions or none in our tests, it missed measured formation enthalpies by 0.05 eV per atom and volumes by 1.5% on average. Its competing phases and elements may have used any of our builds. Put on one zero, their energies agreed within 0.13 meV per atom in nine of ten, but about one magnetic run in fifty ended in another state."}, "notes": ["A learned potential took the relaxation's first steps, and DFT finished it. No distortion of lower symmetry was looked for, except any that an order of spins or orbitals brings, so the crystal may be unstable against one.", "The values with spin–orbit coupling rest on a further run, with no atom moved. All the others leave it out. In our tests on six compounds, our DFT code and VASP differed by 0.01 eV per atom on average in the coupling's effect on the formation energy.", "The hull is built from a list of measured and predicted phases of these elements, in the same method. Most of those were relaxed by a learned potential and then loosely by DFT, which in a few left the potential's cell as it was.", "In our tests the cohesive energies of 22 transition metals missed by 0.4 eV per atom on average, and a compound carries its elements' errors in proportion.", "The states at the Fermi level are averaged over about 0.1 eV.", "The formation energy is relative to hcp Mg, fcc Ir and diamond Ge."], "values": {"formation_energy_eV_per_atom": -0.367, "energy_above_hull_meV_per_atom": 62, "cohesive_energy_eV_per_atom": 5.33, "band_gap_eV": 0.0, "states_at_fermi_level_per_eV_per_atom": 0.31, "unenhanced_sommerfeld_coefficient_mJ_per_K2_per_mol_of_atoms": 0.74, "density_g_per_cm3": 14.15, "volume_Å3_per_atom": 14.12, "magnetic_order": "none", "formation_energy_with_spin_orbit_eV_per_atom": -0.338, "band_gap_with_spin_orbit_eV": 0.0, "states_at_fermi_level_with_spin_orbit_per_eV_per_atom": 0.31, "dimensions_of_bonding": 3, "is_polar": false, "nearest_neighbours_Å": {"Ir–Ge": 2.64, "Mg–Ir": 2.64}, "neighbours": {"Mg": "8 Ir at 2.64 Å and 4 Ge at 2.98 Å", "Ir": "4 Mg at 2.64 Å, 4 Ge at 2.64 Å and 4 Ir at 2.98 Å", "Ge": "8 Ir at 2.64 Å and 4 Mg at 2.98 Å"}, "shortest_distances_of_other_pairs_Å": {"Mg–Mg": 3.17, "Ge–Ge": 3.17}, "lowest_mixture_of_other_formulas": [{"formula": "Mg4Ir7Ge6", "space_group": "Im-3m", "share_of_atoms": 0.654, "formation_energy_eV_per_atom": -0.48, "structure_is_from": "Alexandria"}, {"formula": "MgIr3", "space_group": "Imm2", "share_of_atoms": 0.231, "formation_energy_eV_per_atom": -0.28, "structure_is_by_analogy": true}, {"formula": "Mg2Ir3Ge", "space_group": "P-3m1", "share_of_atoms": 0.115, "formation_energy_eV_per_atom": -0.44, "structure_is_from": "our own calculations"}], "energy_above_that_mixture_meV_per_atom": 62}, "structure": {"cell": {"a": 4.218, "c": 3.175}, "sites": [["Mg", "1a", 0, 0, 0], ["Ir", "2e", 0, 0.5, 0.5], ["Ge", "1c", 0.5, 0.5, 0]], "relaxed_in": "r²SCAN", "before_relaxation": {"source": "a calculated one from the Open Quantum Materials Database", "space_group": "P4/mmm", "cell": {"a": 4.25, "c": 3.211}, "sites": [["Mg", "1a", 0, 0, 0], ["Ir", "2e", 0, 0.5, 0.5], ["Ge", "1c", 0.5, 0.5, 0]]}}, "notes_on_the_results": {"notes": ["Another structure of this formula, one from the Materials Project in space group Fm-3m, lies 18 meV per atom above the crystal.", "No lower state came from starting with parallel spins."]}, "run_times": {"relaxation_and_ground_state": ["The learned potential PET-MAD, first guess at the structure, which DFT may not use (4 atoms): 11 s on 4 vCPUs (AMD EPYC).", "Our DFT code, r²SCAN single point, 4 runs (4 atoms): from 5 s (160 k-points, spin-polarised) to 8 s (588 k-points, spin-polarised, light settings) on 4 vCPUs (Intel Xeon), summing to 23 s.", "Our DFT code, r²SCAN relaxation (4 atoms, 648 k-points, 6 steps): 9 s on 4 vCPUs (Intel Xeon).", "Our DFT code, r²SCAN relaxation (4 atoms, 3,630 k-points, 7 steps): 9 s on 16 vCPUs (AMD EPYC).", "Our DFT code, r²SCAN single point with band energies (4 atoms, 768 k-points, bands at 333 k-points): 7 s on 4 vCPUs (Intel Xeon).", "Our DFT code, r²SCAN single point with density of states (4 atoms, 2,662 k-points): 11 s on 4 vCPUs (Intel Xeon).", "Our DFT code, r²SCAN+SOC single point with density of states (4 atoms, 2,662 k-points): 16 s on 16 vCPUs (AMD EPYC).", "Together these used 11 vCPU-minutes."]}}